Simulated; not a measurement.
{"formula": "HgCr2S4", "space_group": "Fd-3m", "property": "relaxed structure and ground state", "method": {"name": "MS2", "program": "VASP 6.6.1", "in_general": "The crystal is relaxed with density functional theory in VASP, a plane-wave PAW code, using MS2, a meta-GGA functional, with spin. DFT starts from a learned potential's guess (PET-MAD or PET-OMat) where that lies near the starting structure, and from the starting structure too where the guess goes far. A few collinear magnetic orders are tried wherever a moment survives, and the relaxation keeps the starting symmetry unless such an order lowers it. All this is at 0 K, for perfectly ordered crystals, without zero-point energy, spin–orbit coupling, a Hubbard U or long-range dispersion forces. VASP gives the energies, forces and stresses, and our own optimiser moves the atoms and the cell, with the stress corrected for the finite cutoff. In our tests, runs on one structure settled in states up to 0.17 eV per atom apart, and volumes were up to 8% too small."}, "structure": {"origin_choice": 2, "cell": {"a": 10.288}, "sites": [["Hg", "8a", 0.125, 0.125, 0.125], ["Cr", "16d", 0.5, 0.5, 0.5], ["S", "32e", 0.2659, 0.2659, 0.2659]], "relaxed_in": "MS2", "starting_structure": "a calculated one from the Materials Project", "before_relaxation": {"space_group": "Fd-3m", "origin_choice": 2, "cell": {"a": 10.3}, "sites": [["Hg", "8a", 0.125, 0.125, 0.125], ["Cr", "16d", 0.5, 0.5, 0.5], ["S", "32e", 0.2659, 0.2659, 0.2659]]}}, "values": {"volume_Å3_per_atom": 19.45, "density_g_per_cm3": 5.28, "formation_energy_eV_per_atom": -0.794, "band_gap_eV": 0.38, "least_direct_gap_eV": 0.4, "magnetic_order": "ferromagnetic", "net_spin_moment_μB_per_formula_unit": 6.0, "largest_atomic_spin_moment_μB": 2.69}, "notes_on_the_results": {"notes": ["Relaxed HgCr₂S₄: space group Fd-3m, 14 atoms in the primitive cell, 19.45 Å³ per atom, 5.28 g/cm³", "Neighbours: Hg has 4 S at 2.51 Å [HgS₄ tetrahedron]. Cr has 6 S at 2.42 Å [CrS₆ octahedron, angles 82 to 98°]. S has 3 Cr at 2.42 Å and 1 Hg at 2.51 Å. The shortest Cr–Cr distance is 3.64 Å.", "Formation energy: −0.794 eV per atom, from solid Hg (space group R-3m), antiferromagnetic bcc Cr (space group Im-3m) and orthorhombic S₈ (space group Fddd).", "Magnetism: ferromagnetic, with a net moment of 6.00 μB per formula unit (μ₀M = 0.514 T). The moments within atomic spheres, whose radii are about 0.4 of each atom's shortest bond and so grow with it, are Cr 2.69, S −0.03 μB.", "This is the lowest state found from six collinear starts. On the structure relaxed from parallel spins, rougher runs with fewer k-points give the states these energies in meV per Cr, by the share of Cr–Cr pairs that are opposed: parallel, 0; 1/4 at 3.64 Å and half at 6.30 Å, +4.3; 1/3 at 3.64 Å and 2/3 at 6.30 Å, +6.1; 2/3 at 3.64 Å and 1/3 at 6.30 Å, +24. With each relaxed and with the full k-points, the best other state lies 3.8 meV per Cr higher. The gap depends on that small lead: on the k-points of the final runs in MS2, the opposed order at +3.8 meV per Cr has a gap about 0.8 eV wider than this one's. The list leaves out further states, from +29 up.", "Band gap (MS2): 0.38 eV, from the top of the valence bands at Γ in the majority spin to the bottom of the conduction bands at Γ in the other. The least direct gap within one spin is 0.40 eV, at Γ."]}, "run_times": {"this_calculation": ["VASP, MS2 single point, 5 runs (14 atoms, light settings): from 2.6 min (3×3×3 k-mesh) to 5.8 min (4×4×4 k-mesh, spin-polarised) on 4 vCPUs (AMD EPYC), summing to 23 min.", "VASP, MS2 single point, 5 runs (spin-polarised): from 5.9 min (14 atoms, 4×4×4 k-mesh) to 14 min (28 atoms, 32 k-points) on 16 vCPUs (AMD EPYC), summing to 55 min.", "The learned potential PET-OMat, finite-difference Hessian to precondition DFT's relaxation, 2 runs: 8 s (14 atoms) and 8 s (28 atoms) on 4 vCPUs (Intel Xeon).", "VASP, MS2 relaxation (14 atoms, 4×4×4 k-mesh, spin-polarised, 4 steps): 55 min on 16 vCPUs (Intel Xeon).", "VASP, MS2 relaxation (28 atoms, 32 k-points, spin-polarised, 5 steps): 79 min on 32 vCPUs (AMD EPYC).", "VASP, MS2 single point with band energies (14 atoms, 4×4×4 k-mesh, bands at 34 k-points, spin-polarised): 16 min on 16 vCPUs (AMD EPYC).", "Together these used 77 vCPU-hours."]}}